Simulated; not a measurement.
{"formula": "LiYNiGe", "space_group": "F-43m", "property": "band gap", "method": {"name": "HSE06, without phonons or spin–orbit coupling, but for the values that name the coupling", "program": "dft", "known_error": "In our tests on eight compounds of Cr, Fe, Co or Ni without moments, HSE06's gap was always wider than the measured one, by 0.5 to 2.3 eV, about as much as it lay above plain r²SCAN's."}, "notes": ["HSE06's band edges were sought on its k-mesh, at points where the ground state's bands lie at or near their edges, and where its own levels pointed to a narrower gap. So a place that symmetry doesn't fix is usually taken from those bands, and is only rough.", "Coordinates of k are in the reciprocal axes of the conventional cell."], "structure": {"cell": {"a": 6.271}, "sites": [["Li", "4a", 0, 0, 0], ["Y", "4c", 0.25, 0.25, 0.25], ["Ni", "4b", 0.5, 0.5, 0.5], ["Ge", "4d", 0.75, 0.75, 0.75]], "relaxed_in": "r²SCAN", "starting_structure": "a calculated one from the Open Quantum Materials Database"}, "values": {"band_gap_eV": 0.76, "gap_type": "indirect", "valence_top_at": "near k = (0.22, 0.22, 0)", "conduction_bottom_at": "near k = (0.44, 0, 0)", "least_direct_gap_eV": 1.19, "least_direct_gap_at": "near k = (0.22, 0.22, 0)", "band_gap_with_spin_orbit_eV": 0.75}, "ground_state": {"method": "r²SCAN", "program": "dft", "energy_above_hull_meV_per_atom": 82, "band_gap_eV": 0.7, "magnetic_order": "none"}, "notes_on_the_results": {"notes": ["The gap with spin–orbit coupling is HSE06's, less the 0.01 eV that the coupling takes from the gap in r²SCAN on this structure."]}, "run_times": {"this_property": ["HSE06 single point with band energies (4 atoms, 6×6×6 k-mesh, bands at 2 k-points): 13 s on 16 vCPUs (Intel Xeon).", "r²SCAN+SOC single point with band energies (4 atoms, 6×6×6 k-mesh, with a search for the band edges over many further k-points): 11 s on 4 vCPUs (Intel Xeon).", "Together these used 4.2 vCPU-minutes.", "Of these, the runs added for a study of the band edges with spin–orbit coupling (methods run: r²SCAN+SOC) used 44 vCPU-seconds.", "A calculation may also rest on runs that weren't added for it."]}}